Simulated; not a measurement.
{"formula": "NiCu5Zn4", "space_group": "P4/mmm", "property": "electric field gradients and quadrupole couplings", "method": {"name": "r²SCAN", "program": "dft", "known_error": "In our tests on 74 crystals, none a known magnet or with a U, 83 quadrupole couplings lay typically 10% from the measured ones, but small ones can be far off, and in four salts with nearly degenerate d orbitals Fe's Mössbauer splittings were mostly 1.6 to 3 times too large."}, "notes": ["The gradients are those of the magnetic state, whose order, uneven filling of the orbitals or slight distortion can give a site a gradient or an asymmetry that the structure's symmetry forbids. An NQR line leaves out the hyperfine field of that order, which would split it."], "caution": "Some of these results are doubtful; see the notes after them.", "values": {"sites": null}, "structure": {"cell": {"a": 2.897, "c": 14.427}, "sites": [["Ni", "1a", 0, 0, 0], ["Cu", "1d", 0.5, 0.5, 0.5], ["Cu", "2h", 0.5, 0.5, 0.093], ["Cu", "2h", 0.5, 0.5, 0.2952], ["Zn", "2g", 0, 0, 0.1914], ["Zn", "2g", 0, 0, 0.3979]], "relaxed_in": "r²SCAN", "starting_structure": "a calculated one from the Alexandria database"}, "ground_state": {"method": "r²SCAN", "program": "dft", "energy_above_hull_meV_per_atom": 55, "magnetic_order": "ferromagnetic", "kind_of_order_is_decided_in_this_method": false}, "notes_on_the_results": {"notes": ["The gradients are for atoms at rest. Vzz is the tensor's principal value of largest size, in 10²¹ V/m², and η its asymmetry. C_Q is the size of eQVzz/h, for ⁶³Cu, which has spin 3/2 and Q = −220 mb (Stone, IAEA, INDC(NDS)-0833, 2021). A site's number counts its element's sites in the structure's order. None is given as a value, since a gradient at Cu didn't settle.", "At Cu1, Vzz = +0.31 along c and η = 0, so ⁶³Cu has C_Q = 1.68 MHz and its NQR line at 0.838 MHz. A coarser mesh of k-points changes it by 22%.", "At Cu2, Vzz = +0.29 along c (towards a neighbouring Cu) and η = 0, so ⁶³Cu has C_Q = 1.53 MHz and its NQR line at 0.766 MHz.", "The gradient at Cu3 didn't settle, since its Vzz of about +0.02 changes by 0.08 on a coarser mesh of k-points.", "By Löwdin's projections, Cu1's d orbitals hold 9.82 electrons, and dxy + dx²−y² − (dxz + dyz)/2 − dz² is 0.00, with z along the axis of Vzz; Cu2's d orbitals hold 9.79 electrons, and dxy + dx²−y² − (dxz + dyz)/2 − dz² is 0.00, with z along the axis of Vzz. These counts move charge from anions to cations, so they compare only between sites with like neighbours, and to about 0.03 electron. A positive imbalance makes Vzz more positive, but uneven p orbitals, which aren't counted, often outweigh it.", "Vzz at other sites: Ni −0.16, Zn1 −0.99, Zn2 +0.25. Vzz at Ni and Zn2 is unsure, since it changes much with the k-points.", "At another element's site that isn't called unsure, a coarser mesh of k-points may change the gradient by up to a quarter, or by 0.04 × 10²¹ V/m² where it is small.", "The remaining notes are on the crystal's structure and ground state.", "The magnetic order is undecided, since the lowest states are too close to rank with confidence. DFT often gives a metal weak moments that the real one lacks, so this one's may not be real."]}, "run_times": {"this_property": ["r²SCAN single point with electric field gradients, 2 runs (10 atoms, spin-polarised): 74 s (1,452 k-points) and 2.3 min (3,136 k-points) on 16 vCPUs (AMD EPYC).", "r²SCAN single point (10 atoms, 784 k-points, spin-polarised): 71 s on 16 vCPUs (AMD EPYC).", "Together these used 76 vCPU-minutes."]}}